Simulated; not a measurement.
{"formula": "MnCoGe", "space_group": "P3m1", "property": "vacancy", "of": {"defect": "Ge vacancy", "charge": 0}, "method": {"name": "r²SCAN supercell, relaxed in a fixed cell", "program": "dft", "known_error": "In 25 pure metals the vacancy's energy was 0.3 eV from the measured one on average and up to 1.1 eV off; no alloy or metallic compound was checked, and of magnetic compounds only two oxides, whose O vacancies were 0.3 and 0.9 eV too high."}, "notes": ["An element's sites are numbered in the order in which the structure lists them.", "The remaining notes are on the crystal's structure and ground state.", "r²SCAN puts the magnetic metals Cr, Fe and Co too low in energy beside many of their compounds, so one that has been made can seem unstable, most of all where that element is among its competing phases.", "r²SCAN can give a metal moments that are too large, or that the real one lacks, and can choose the wrong order.", "r²SCAN's large moments on Mn made several metals' volumes over 5% too large in our tests."], "caution": "The crystal's structure or ground state is in some doubt; see the notes after the results.", "structure": {"cell": {"a": 4.05, "c": 5.414}, "sites": [["Mn", "1a", 0, 0, 0], ["Mn", "1a", 0, 0, 0.4982], ["Co", "1b", "1/3", "2/3", 0.218], ["Co", "1c", "2/3", "1/3", 0.7158], ["Ge", "1b", "1/3", "2/3", 0.7558], ["Ge", "1c", "2/3", "1/3", 0.2599]], "relaxed_in": "r²SCAN", "starting_structure": "a calculated one from the Materials Project"}, "values": {"formation_energy_with_its_atom_put_in_its_element_eV": null, "element_as": null, "change_of_net_moment_muB": null}, "ground_state": {"method": "r²SCAN", "program": "dft", "energy_above_hull_meV_per_atom": 66, "magnetic_order": "antiferromagnetic", "kind_of_order_is_decided_in_this_method": false}, "notes_on_the_results": {"notes": ["Its energy isn't settled. Of the 33 atoms over 5.4 Å away, it moves 3 by more than the 0.5 Å that is allowed. The largest such move is Co's 0.66 Å, so the supercell may be too small for it, or the crystal unstable. The crystal itself has a lower form, into which the defect lets it relax. With the atom put back, the supercell of 84 atoms relaxes to 12 meV per atom under the crystal, or 1.04 eV in all. There Co has moved furthest, by 0.72 Å, and to within 0.1 Å the space group is P1. It changes the moments of atoms over 5.4 Å away by up to 2.2 μB, so the supercell has left the crystal's magnetic state. In a supercell of 84 atoms that repeats every 10.7 Å, the calculation gave 1.04 eV for the vacancy on Ge1, against Ge (space group Fd-3m). The vacancy is set against the supercell relaxed without it, which lies 1.04 eV under the undistorted crystal. The cell's net moment changed by 1.67 μB. A lone vacancy's energy in this crystal may be very different, so nothing here counts as a value. A learned potential (PET-OMat) gave DFT its first guess.", "The remaining notes are on the crystal's structure and ground state.", "The crystal's structure is within 0.1 Å of space group P6_3mc.", "The crystal's relaxation began in space group P6_3/mmc with 6 atoms in the primitive cell, and didn't keep that symmetry.", "The crystal lies 66 meV per atom above another structure of this formula, one built by analogy with a form of MnRhGe, in space group Ima2.", "Another structure of this formula, one from the Materials Project in space group Pnma, lies 45 meV per atom below the crystal.", "The magnetic order is undecided, since the lowest states are too close to rank with confidence.", "Against the structure on which the magnetic orders were first compared, the lowest one's relaxation strains the crystal by up to 1.4% and shifts atoms by up to 0.14 Å."]}, "run_times": {"this_property": ["The learned potential PET-OMat, relaxations of a supercell with a vacancy (83 atoms, 2 defect positions): 82 s on 16 vCPUs (AMD EPYC).", "r²SCAN relaxation in a fixed cell, 5 runs (83 atoms, 18 k-points, spin-polarised): from 4.6 min (7 steps) to 33 min (16 steps) on 16 vCPUs, summing to 97 min.", "r²SCAN relaxation in a fixed cell (84 atoms, 18 k-points, spin-polarised, 14 steps): 27 s on one H100 GPU.", "r²SCAN relaxation in a fixed cell, with its SCF unconverged (83 atoms, 18 k-points, spin-polarised): 36 min on 16 vCPUs (AMD EPYC).", "r²SCAN relaxation in a fixed cell, with its SCF unconverged (83 atoms, 18 k-points, spin-polarised): 4.0 min on one H100 GPU.", "r²SCAN relaxation in a fixed cell, out of memory (83 atoms, 18 k-points, spin-polarised): 4 s on 32 vCPUs (AMD EPYC).", "r²SCAN single point, 3 runs (spin-polarised): from 2.5 min (12 atoms, 1,260 k-points) to 4.7 min (83 atoms, 18 k-points) on 16 vCPUs, summing to 9.7 min.", "r²SCAN single point (12 atoms, 126 k-points, spin-polarised): 1.9 min on 4 vCPUs (Intel Xeon Platinum 8259CL).", "r²SCAN single point, 2 runs (180 k-points, spin-polarised): 22 min (84 atoms) and 23 min (83 atoms) on 32 vCPUs (Intel Xeon).", "Together these used 62 vCPU-hours and 4.4 min of an H100.", "Its runs, timed or not, include those on the perfect crystal, but not any shared ones behind its element's energy."]}}